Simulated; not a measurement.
{"formula": "AlF3", "space_group": "R-3c", "property": "surface energy and band edges", "of": {"face": "(1 0 -1 4)", "termination": "F, with AlF at 1.04 Å beneath it as cut"}, "method": {"name": "r²SCAN on a slab, with HSE06 for the band edges that are marked so", "program": "dft", "known_error": "In our tests on ten faces, ionisation energies were on average 0.4 eV off in HSE06 and 0.8 in r²SCAN, and up to 1.1 and 1.7 too low (MgO), and seven faces' affinities 0.3 and 0.4 eV off on average, and up to 0.9 and 1.2; the surface energy is untested."}, "notes": ["The band edges are the crystal's own, and leave out the face's states in the gap.", "The cut breaks 11.7 Al–F (1.80 Å) bonds per nm², for the two new faces together.", "The slab is bare and stoichiometric. A learned potential (PET-OMat) chose its cut and starting positions, from which r²SCAN relaxed it, with its middle held. A reconstruction may have been missed.", "The remaining notes are on the crystal's structure and ground state.", "The gap of a halide in r²SCAN is typically 25 to 35% too narrow, by our tests."], "caution": "Some of these results are doubtful; see the notes after them.", "values": {"surface_energy_J_per_m2": 1.17, "ionisation_energy_eV": 12.95, "electron_affinity_eV": 3.87, "ionisation_energy_hse06_eV": 14.15, "electron_affinity_hse06_eV": 3.63, "gap_at_face_eV": 6.99, "filled_surface_states_above_valence_top_eV": 2.09, "tensile_surface_stress_averaged_over_directions_N_per_m": -0.3, "outer_atoms_move_out_from_slab_middle_A": {"F": 0.32}}, "structure": {"cell": {"a": 4.883, "c": 12.482}, "sites": [["Al", "6b", 0, 0, 0], ["F", "18e", 0.4134, 0, 0.25]], "relaxed_in": "r²SCAN", "starting_structure": "a measured one from the Crystallography Open Database", "slab": {"atoms": 56, "thickness_A": 17.6, "surface_cell": {"a": 4.88, "b": 7.01, "gamma": 90.0}}}, "ground_state": {"method": "r²SCAN", "program": "dft", "energy_above_hull_meV_per_atom": 0, "magnetic_order": "none"}, "notes_on_the_results": {"notes": ["The gap is wider than any in our tests, so the band edges may be off by more than in those."]}, "run_times": {"this_property": ["The learned potential PET-OMat, first guess at the structure, which DFT may not use (8 atoms): 12 s on 4 vCPUs (AMD EPYC).", "The learned potential PET-OMat, screening and relaxations of candidate slabs, 3 runs (at most 128 atoms): from 1.9 min (1 face) to 11 min (13 faces) on 16 vCPUs (AMD EPYC), summing to 15 min.", "r²SCAN relaxation in a fixed cell, 6 runs (cell with vacuum): from 60 s (40 atoms, 12 k-points, 7 steps) to 8.1 min (80 atoms, 8 k-points, 7 steps) on 16 vCPUs, summing to 18 min.", "r²SCAN single point, 6 runs (cell with vacuum): from 11 s (40 atoms, 15 k-points) to 67 s (80 atoms, 15 k-points) on 16 vCPUs, summing to 3.4 min.", "r²SCAN single point, 6 runs: from 6 s (16 atoms, 90 k-points) to 77 s (64 atoms, 3 k-points, cell with vacuum) on 4 vCPUs, summing to 3.4 min.", "r²SCAN single point with band energies, 3 runs (cell with vacuum): from 57 s (56 atoms, 15 k-points, bands at 22 k-points) to 2.8 min (80 atoms, 15 k-points, bands at 22 k-points) on 16 vCPUs (AMD EPYC), summing to 5.3 min.", "r²SCAN single point with band energies, 2 runs (8 atoms, bands at 1 k-point): 4 s (4×4×4 k-mesh) and 4 s (108 k-points) on 4 vCPUs (Intel Xeon).", "HSE06 single point with band energies (8 atoms, 4×4×4 k-mesh, bands at 1 k-point): 9 s on 16 vCPUs (AMD EPYC).", "HSE06 single point, 3 runs (cell with vacuum): from 3.1 min (40 atoms, 6 k-points) to 8.9 min (64 atoms, 3 k-points) on 16 vCPUs (Intel Xeon), summing to 21 min.", "Together these used 17 vCPU-hours.", "These runs were for 3 cuts of its faces together."]}}